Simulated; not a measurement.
{"formula": "SrCuGa3", "space_group": "Cmcm", "property": "Bader charges", "method": {"name": "r²SCAN, with Bader's analysis of the density", "program": "our DFT code", "known_error": "In our tests on over 100 crystals, our DFT code's and VASP's mean charges of an element differed by 0.01 e in the median, and by about 0.3 e at most, in perchlorates, where our DFT code's match a calculation with all the electrons."}, "notes": ["Sites are numbered by element in the order of the structure's list, and are given only where an element's atoms differ by 0.05 e or more.", "A Bader charge is not an oxidation state: in a salt it's usually smaller, and in an alloy it also counts how the atoms share the space.", "Our own script averages the atoms' charges, and gives any maximum of the density on a bond between two like atoms of a non-metal or metalloid to those atoms.", "Electrons between the atoms, as in an electride, count as an atom's unless the density has a maximum there."], "structure": {"cell": {"a": 6.096, "b": 10.634, "c": 6.05}, "sites": [["Sr", "4c", 0, 0.2493, 0.25], ["Cu", "4c", 0, 0.6252, 0.25], ["Ga", "4c", 0, 0.8574, 0.25], ["Ga", "8e", 0.2569, 0, 0]], "relaxed_in": "r²SCAN", "starting_structure": "a calculated one, made by putting other elements into a structure from the Materials Project or the Crystallography Open Database and relaxing it with the learned potential PET-OMat"}, "values": {"mean_charges_e": {"Sr": 1.36, "Cu": -0.55, "Ga": -0.27}, "charges_of_unlike_sites_e": {"Ga1": -0.45, "Ga2": -0.18}, "mean_basin_volumes_Å3": {"Sr": 18.6, "Cu": 18.3, "Ga": 20.4}}, "ground_state": {"method": "r²SCAN", "program": "our DFT code", "energy_above_hull_meV_per_atom": 5, "magnetic_order": "none"}, "run_times": {"this_property": ["Our DFT code, r²SCAN single point with Bader charges (10 atoms, 448 k-points): 37 s on 4 vCPUs (AMD EPYC)."]}}